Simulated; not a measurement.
{"formula": "BPO4", "space_group": "I-4", "property": "an insulator's quasiparticle gap, as photoemission measures it", "method": {"name": "G₀W₀, starting from the crystal as relaxed in r²SCAN", "program": "dft", "settings": {"start": "r²SCAN"}, "as_run": ["G₀W₀ from r²SCAN, by the DFT code, on the structure that r²SCAN relaxed in the DFT code, with the screening's full dependence on frequency and without spin–orbit coupling or phonons."], "by_quantity": ["band gap, least direct gap: G₀W₀ from r²SCAN"], "in_general": "One step of many-body perturbation theory corrects a starting functional's band edges for screened exchange and correlation. Excitons, phonons and spin–orbit coupling, which usually lower absorption edges, are left out. Started from r²SCAN it averaged 0.1 eV above 24 simple solids' measured gaps, and started from HSE06 0.3, scattering by 0.2. From r²SCAN, shallow filled d levels left gaps too narrow, by 1.4 eV in CuCl and 0.5 in ZnO, probably partly because our basis is incomplete. The DFT code calculates the quasiparticle levels. Our own scripts extrapolate them in plane waves and k-points, interpolate the corrections onto the crystal's denser bands, and for heavy atoms may estimate spin–orbit coupling from its effect in r²SCAN."}, "notes": ["G₀W₀ from r²SCAN, by the DFT code, on the structure that r²SCAN relaxed in the DFT code, with the screening's full dependence on frequency and without spin–orbit coupling or phonons."], "values": {"band_gap_by_G₀W₀_from_r²SCAN_in_eV": 11.26, "least_direct_gap_by_G₀W₀_from_r²SCAN_in_eV": 11.52, "excess_of_the_least_direct_gap_over_the_band_gap_by_G₀W₀_from_r²SCAN_in_eV": 0.26}, "structure": {"cell": {"a": 4.352, "c": 6.659}, "sites": [["B", "2a", 0, 0, 0], ["P", "2c", 0, 0.5, 0.25], ["O", "8g", 0.1387, 0.2414, 0.1231]], "relaxed_in": "r²SCAN", "starting_structure": "a measured one from the Crystallography Open Database"}, "notes_on_the_results": {"notes": ["Band gap by G₀W₀: 11.26 eV, indirect, from the zone-boundary point k = (0, 0, 1) to Γ. The least direct gap is 11.52 eV, at Γ. Here k is in the reciprocal axes of the conventional cell.", "In r²SCAN, G₀W₀'s two edge states lie 8.26 eV apart. With bare exact exchange in place of r²SCAN's exchange and correlation they would lie 18.5 eV apart, so screening takes back 7.3 eV. The quasiparticles' weights Z are 0.83 at the top and 0.88 at the bottom.", "Convergence: 128 k-points, with the screening and the empty bands cut off at 100 eV, give an unconverged 10.69 eV. Extrapolating the mesh, from 64 and 128 points, changes that by −0.01 eV. Extrapolating the basis, by runs with harder PAW files and cutoffs of up to 400 eV on a coarser mesh, and by a remainder that is fitted to higher cutoffs in small cells, changes it by +0.57 eV. The numerical error is about ±0.06 eV, mostly from the basis."], "on_the_method": {"caveats": ["The numerical error is about ±0.06 eV, mostly from the basis."], "uncertainty_of_the_calculation": {"band gap": "0.06 eV"}}}, "run_times": {"this_calculation": ["G₀W₀@r²SCAN quasiparticle energies with their ground state, 6 runs (6 atoms): from 3 s (2×2×2 k-mesh, 159 bands, 100 eV screening cutoff) to 2.2 min (2×2×2 k-mesh, 1,161 bands, 400 eV screening cutoff) on 4 vCPUs (AMD EPYC), summing to 5.7 min.", "r²SCAN single point with band energies (6 atoms, 144 k-points, bands at 22 k-points): 2 s on 4 vCPUs (AMD EPYC).", "Together these used 23 vCPU-minutes."]}}